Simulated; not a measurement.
{"series": "Guests making the same hops into vacancies of amorphous W₂C, in which only the guest changes", "guest": "V", "host": "amorphous W₂C", "what": "One V atom on a site of W, hopping into a vacancy of that site's element beside it. A real glass needn't diffuse by vacancies, which can close up, above all when it's warm.", "method": "Plane-wave PAW DFT in our DFT code, in neutral cells at the host's own lattice, with a Gaussian smearing of 0.1 eV and no vibrational terms. r²SCAN relaxed the atoms to about 0.025 eV/Å, and ran climbing-image elastic bands to 0.06, at the one k-point (¼, ¼, ¼) and without the program's default test that a top has only one unstable direction. Its energies are single points with a search for lower electronic states, on a shifted 2×2×2 mesh, with a smooth cutoff centred on 510 eV, and are extrapolated to no smearing. PBEsol and RPBE have the same structures, scaled to the host's volume in that functional, with no relaxation or search of their own, so a very low barrier can come out negative. They start from r²SCAN's state, or for a foreign guest from V to Ni afresh, with a moment on it.", "search": "The learned potential PET-MAD-S 1.6 tried 24 random vacancies, each with up to three of its nearest like atoms. 24 stayed open at both ends of a hop with a barrier, and each took its easiest such hop. r²SCAN ran 12 of them for the host's own atom, and these are among those that it confirmed. So they aren't a fair sample of all its sites, and probably favour that atom over a guest. A guest starts from that atom's band. The potential also relaxed three bowed paths for it, and r²SCAN ran the lowest that went another way, if that was about as low. Other neighbours' hops, and the vacancy's way back round the guest, weren't tried.", "definitions": "The substitution energy is that of exchanging a host atom for the guest, with both elements as reservoirs. It and the binding count from any lower state to which the host relaxed once its atom was put back (host_settled_by_eV). A vacancy's formation energy is against its own element too. The binding is positive where the guest makes the vacancy cheaper to form. The barrier is the path's top over its start. The activation over the host's own atom is the guest's barrier, less that atom's on the same hop and less the binding. An element's reference is its crystal, relaxed in each functional: body-centred cubic V; body-centred cubic W. A rate is (kT/h) exp(−barrier/kT), with that prefactor assumed, for a guest that is already at the start. It ignores the hop back, and so is no rate of diffusion. Neighbours lie within 0.45 Å of the sum of the two covalent radii. Charges and volumes are Bader's, and are null where the program warned of unstable basins at or beside the guest, and for Be, whose charges proved erratic. Moments are Hirshfeld's, and in a host that is otherwise no magnet a small one on the cell alone may be an artefact. atoms_near lists those within 3.6 Å of the guest, by their x, y and z from it in Å. band is at the one k-point, and gives each image's distance of the guest from its start in Å, and its energy in eV. Of the other bands, an unfinished one was usually stopped as too high, so its top is no saddle, and one to no well ends under 0.05 eV below its top. band's_warnings are the program's own codes. estimated_change_at_a_relaxed_volume_eV comes from the pressures and the bulk modulus, and isn't included in any value.", "lab_check": "This sort of host hasn't been checked. In metallic glasses, changes between guests in the main method's mean activation over the host's own atom missed those in measured activation energies of diffusion by 105% of their size.", "known_errors": "Sites differ, and one guest's barriers in one host scatter by a median 60% of their mean. A missed path leaves a barrier too high. Twice as many bowed paths from another seed moved 48 barriers by a mean of 0.000 eV (0.0% of their mean size). Going from the one k-point to the mesh moved 1309 barriers of voids and vacancies by a mean of 0.05 eV (5% of their mean size), and a 3×3×3 mesh then moved 16 voids' barriers by a mean of 0.02 eV (1% of their mean size). VASP's r²SCAN, on the same structures, differed from 23 barriers by a mean of 0.005 eV (0.5% of their mean size). The test of a top's order left 13 voids' barriers unchanged, 12 of them in metallic glasses. Three more, in trial cells of nitrides, gave no comparison, as the repeat found a lower start. No larger cell was tried.", "the_host": {"cells": "3 periodic cells with no surface, chosen from four or five for a low energy and no strong Bragg peak, though so small a cell can be partly ordered or demixed. Learned potentials quenched them from the melt (NEP89, under 1 GPa, at about 200 and 800 K/ps). The learned PET-MAD-S 1.6 annealed each briefly and kept whichever of 510 or more local disturbances, swaps of unlike atoms among them, lowered it, and r²SCAN relaxed it to about zero stress. Such a glass can still settle further, and a deposited film can be more porous, less pure or crystalline.", "atoms_in_a_cell": {"C": 36, "W": 72}, "in_r²SCAN_without_spin": {"density_g_cm3": 16.52, "one_cell's_rough_bulk_modulus_GPa": 310, "states_at_the_Fermi_level_per_eV_and_atom": 0.44, "mean_Bader_charges_e": {"C": -1.6, "W": 0.8}}}, "over_the_hops": {"on_W_sites": {"substitution_energy_eV": {"count": 4, "mean": {"r²SCAN": -1.16, "PBEsol": -0.98, "RPBE": -1.02}, "r²SCAN's_range": [-1.39, -1.0], "r²SCAN's_standard_error": 0.08, "methods'_agreement_beyond_0.05_eV": {"on_each_member's_sign": {"agree": 4, "disagree": 0}, "on_each_pair's_order": {"agree": 5, "disagree": 0, "too_close_to_tell": 1}}}, "binding_to_the_vacancy_eV": {"count": 4, "mean": {"r²SCAN": -0.09, "PBEsol": -0.18, "RPBE": -0.12}, "r²SCAN's_range": [-0.41, 0.05], "r²SCAN's_standard_error": 0.11, "methods'_agreement_beyond_0.05_eV": {"on_each_member's_sign": {"agree": 1, "disagree": 1, "too_close_to_tell": 2}, "on_each_pair's_order": {"agree": 4, "disagree": 1, "too_close_to_tell": 1}}}, "barrier_eV": {"count": 4, "mean": {"r²SCAN": 0.61, "PBEsol": 0.71, "RPBE": 0.65}, "r²SCAN's_range": [0.18, 0.97], "r²SCAN's_standard_error": 0.18, "methods'_agreement_beyond_0.05_eV": {"on_each_member's_sign": {"agree": 4, "disagree": 0}, "on_each_pair's_order": {"agree": 6, "disagree": 0}}}, "activation_over_the_host's_own_atom_eV": {"count": 4, "mean": {"r²SCAN": -0.14, "PBEsol": 0.11, "RPBE": -0.04}, "r²SCAN's_range": [-0.31, 0.24], "r²SCAN's_standard_error": 0.13, "methods'_agreement_beyond_0.05_eV": {"on_each_member's_sign": {"agree": 2, "disagree": 1, "too_close_to_tell": 1}, "on_each_pair's_order": {"agree": 4, "disagree": 0, "too_close_to_tell": 2}}}}}, "hops": [{"hop": 1, "cell": 2, "between_sites_of": "W", "barrier_eV": {"r²SCAN": 0.97, "PBEsol": 1.15, "RPBE": 1.01}, "end_over_start_eV": {"r²SCAN": -0.16, "PBEsol": -0.16, "RPBE": -0.17}, "substitution_energy_eV": {"r²SCAN": -1.17, "PBEsol": -0.96, "RPBE": -1.03}, "binding_to_the_vacancy_eV": {"r²SCAN": -0.04, "PBEsol": -0.05, "RPBE": -0.04}, "activation_over_the_host's_own_atom_eV": {"r²SCAN": -0.31, "PBEsol": -0.04, "RPBE": -0.2}, "barrier_of_the_host's_own_atom_eV": {"r²SCAN": 1.32, "PBEsol": 1.24, "RPBE": 1.26}, "vacancy's_formation_energy_with_no_guest_eV": {"r²SCAN": 1.78, "PBEsol": 2.27, "RPBE": 1.76}, "log10_of_the_hop's_rate_per_s": {"100 °C": {"r²SCAN": -0.2, "PBEsol": -2.7, "RPBE": -0.8, "spread": 2.5}, "400 °C": {"r²SCAN": 5.9, "PBEsol": 4.5, "RPBE": 5.6, "spread": 1.4}}, "in_r²SCAN": {"with_no_vacancy": {"distance_from_the_site_Å": 0.1, "neighbours": {"C": {"count": 4, "shortest_Å": 2.01, "mean_Å": 2.13}, "W": {"count": 11, "shortest_Å": 2.74, "mean_Å": 3.02}}, "charge_e": 1.33, "volume_Å³": 9.4, "moment_μB": 0.0}, "at_the_start": {"neighbours": {"C": {"count": 4, "shortest_Å": 2.0, "mean_Å": 2.13}, "W": {"count": 10, "shortest_Å": 2.71, "mean_Å": 3.02}}, "charge_e": 1.36, "volume_Å³": 9.7, "moment_μB": 0.0, "atoms_near": "C -0.86 -1.44 1.10; C -0.86 1.92 0.19; C 0.10 -0.14 -2.15; C 1.99 -0.98 -0.14; W 2.02 0.87 -1.58; W -0.55 1.84 -1.96; W 0.97 -2.42 1.20; W 1.22 -1.98 -1.79; W 1.05 2.72 0.40; W -2.17 -0.76 -1.99; W -2.79 1.29 -0.38; W -2.86 -0.99 0.91; W -1.19 -3.06 -0.33; W 3.20 0.53 0.85; C -0.81 -2.59 -2.27"}, "at_the_top": {"neighbours": {"C": {"count": 2, "shortest_Å": 2.04, "mean_Å": 2.08}, "W": {"count": 10, "shortest_Å": 2.78, "mean_Å": 3.13}}, "charge_e": 1.28, "volume_Å³": 11.5, "moment_μB": 1.6, "cell's_moment_μB": 1.6, "moment's_size_in_each_method_μB": {"r²SCAN": 1.6, "PBEsol": 0.9, "RPBE": 1.3}, "atoms_near": "C -0.77 -1.89 -0.17; C -0.80 1.72 -0.94; W 1.19 2.39 -0.75; C 2.15 -1.38 -1.27; W 1.08 -2.78 0.06; C 0.02 1.32 2.70; W 0.89 -0.74 2.81; W -1.08 -2.16 1.89; W 1.96 1.57 1.75; W -2.76 -1.46 -0.30; W -2.67 0.90 -1.50; C 2.76 -0.32 1.74; W 3.33 0.18 -0.28; W -0.41 1.40 -3.02; W 2.03 0.42 -2.65; C 0.17 -0.53 -3.43"}, "moving_most_across_the_top": "the guest", "at_the_end": {"neighbours": {"C": {"count": 3, "shortest_Å": 2.05, "mean_Å": 2.08}, "W": {"count": 12, "shortest_Å": 2.88, "mean_Å": 3.12}}, "charge_e": 1.28, "volume_Å³": 10.7, "moment_μB": 0.2, "cell's_moment_μB": 0.2}, "jump_Å": 2.86, "neighbours_left_behind": 10, "other_atoms_that_moved_over_1_Å": [], "band": [[0.0, 0.0], [0.0, 0.0], [0.1, 0.05], [0.5, 0.42], [0.9, 0.69], [1.2, 0.95], [1.6, 0.84], [1.9, 0.62], [2.3, 0.19], [2.6, -0.11], [2.9, -0.25]], "moved_with_spin": true, "rise_in_the_cell's_pressure_from_start_to_top_GPa": -0.05, "estimated_change_at_a_relaxed_volume_eV": {"barrier": 0.0}}}, {"hop": 2, "cell": 2, "between_sites_of": "W", "barrier_eV": {"r²SCAN": 0.85, "PBEsol": 0.84, "RPBE": 0.81}, "end_over_start_eV": {"r²SCAN": 0.38, "PBEsol": 0.37, "RPBE": 0.36}, "substitution_energy_eV": {"r²SCAN": -1.39, "PBEsol": -1.21, "RPBE": -1.23}, "binding_to_the_vacancy_eV": {"r²SCAN": -0.41, "PBEsol": -0.42, "RPBE": -0.38}, "activation_over_the_host's_own_atom_eV": {"r²SCAN": 0.24, "PBEsol": 0.31, "RPBE": 0.22}, "barrier_of_the_host's_own_atom_eV": {"r²SCAN": 1.02, "PBEsol": 0.95, "RPBE": 0.97}, "vacancy's_formation_energy_with_no_guest_eV": {"r²SCAN": -0.14, "PBEsol": 0.26, "RPBE": -0.09}, "log10_of_the_hop's_rate_per_s": {"100 °C": {"r²SCAN": 1.4, "PBEsol": 1.5, "RPBE": 2.0, "spread": 0.6}, "400 °C": {"r²SCAN": 6.8, "PBEsol": 6.8, "RPBE": 7.1, "spread": 0.3}}, "in_r²SCAN": {"with_no_vacancy": {"distance_from_the_site_Å": 0.0, "neighbours": {"C": {"count": 4, "shortest_Å": 2.22, "mean_Å": 2.34}, "W": {"count": 10, "shortest_Å": 2.49, "mean_Å": 2.79}}, "charge_e": 0.99, "volume_Å³": 9.3, "moment_μB": 0.0}, "at_the_start": {"neighbours": {"C": {"count": 4, "shortest_Å": 2.18, "mean_Å": 2.3}, "W": {"count": 9, "shortest_Å": 2.53, "mean_Å": 2.84}}, "charge_e": 1.1, "volume_Å³": 9.7, "moment_μB": 0.0, "atoms_near": "C 2.12 0.44 0.31; C -2.04 -0.84 -0.55; C -0.23 -1.76 1.49; C 0.78 -1.04 -2.03; W 1.14 -0.24 2.25; W 1.72 0.86 -1.79; W -1.10 -0.10 -2.48; W -2.20 -0.87 1.59; W -2.62 1.13 -0.35; W -0.99 -2.71 -0.24; W -1.01 1.95 1.95; W -0.45 2.74 -0.98; W 1.79 2.57 0.69"}, "at_the_top": {"neighbours": {"C": {"count": 4, "shortest_Å": 1.99, "mean_Å": 2.18}, "W": {"count": 10, "shortest_Å": 2.51, "mean_Å": 3.04}}, "charge_e": 1.28, "volume_Å³": 9.7, "moment_μB": 0.0, "atoms_near": "C 0.03 0.27 -1.97; C 1.26 1.65 0.58; C -0.87 -0.69 1.98; C -2.27 0.42 -0.13; W -1.79 -1.75 0.16; W 0.23 1.12 2.48; W 0.92 2.14 -1.52; W -1.90 1.10 -2.08; W 0.55 -2.27 1.92; W 1.92 -0.72 -2.27; W -0.89 -1.62 -2.61; W -2.64 0.43 1.87; W 1.06 -2.93 -1.02; W 3.29 1.10 -0.52"}, "moving_most_across_the_top": "the guest", "at_the_end": {"neighbours": {"C": {"count": 3, "shortest_Å": 2.04, "mean_Å": 2.13}, "W": {"count": 10, "shortest_Å": 2.7, "mean_Å": 2.98}}, "charge_e": 1.13, "volume_Å³": 10.1, "moment_μB": 0.0}, "jump_Å": 1.98, "neighbours_left_behind": 6, "other_atoms_that_moved_over_1_Å": [], "band": [[0.0, 0.0], [0.4, 0.39], [1.0, 0.76], [1.2, 0.77], [1.0, 0.77], [1.5, 0.91], [1.8, 0.76], [2.0, 0.46], [2.0, 0.37]], "moved_with_spin": false, "rise_in_the_cell's_pressure_from_start_to_top_GPa": 0.03, "estimated_change_at_a_relaxed_volume_eV": {"barrier": 0.0}}}, {"hop": 3, "cell": 3, "between_sites_of": "W", "barrier_eV": {"r²SCAN": 0.18, "PBEsol": 0.31, "RPBE": 0.24}, "end_over_start_eV": {"r²SCAN": -0.82, "PBEsol": -0.91, "RPBE": -0.9}, "substitution_energy_eV": {"r²SCAN": -1.0, "PBEsol": -0.85, "RPBE": -0.89}, "binding_to_the_vacancy_eV": {"r²SCAN": 0.05, "PBEsol": -0.25, "RPBE": -0.09}, "activation_over_the_host's_own_atom_eV": {"r²SCAN": -0.23, "PBEsol": 0.23, "RPBE": -0.03}, "barrier_of_the_host's_own_atom_eV": {"r²SCAN": 0.36, "PBEsol": 0.34, "RPBE": 0.36}, "vacancy's_formation_energy_with_no_guest_eV": {"r²SCAN": 1.84, "PBEsol": 2.07, "RPBE": 1.82}, "log10_of_the_hop's_rate_per_s": {"100 °C": {"r²SCAN": 10.5, "PBEsol": 8.7, "RPBE": 9.7, "spread": 1.8}, "400 °C": {"r²SCAN": 11.8, "PBEsol": 10.8, "RPBE": 11.4, "spread": 1.0}}, "in_r²SCAN": {"with_no_vacancy": {"distance_from_the_site_Å": 0.0, "neighbours": {"C": {"count": 2, "shortest_Å": 2.08, "mean_Å": 2.08}, "W": {"count": 10, "shortest_Å": 2.48, "mean_Å": 2.93}}, "charge_e": 1.04, "volume_Å³": 10.2, "moment_μB": 0.0}, "at_the_start": {"neighbours": {"C": {"count": 3, "shortest_Å": 2.17, "mean_Å": 2.35}, "W": {"count": 10, "shortest_Å": 2.78, "mean_Å": 3.17}}, "charge_e": 1.18, "volume_Å³": 12.2, "moment_μB": 1.7, "cell's_moment_μB": 1.9, "moment's_size_in_each_method_μB": {"r²SCAN": 1.7, "PBEsol": 0.8, "RPBE": 1.3}, "atoms_near": "C 1.09 -1.85 0.32; C -0.39 -0.34 -2.17; C 1.51 1.40 1.64; W 1.80 -0.62 2.03; W 2.39 1.43 -0.24; W -1.65 -1.87 -1.53; W 2.47 -1.25 -1.12; W -0.53 -2.98 1.02; W -2.61 -1.35 1.40; W -1.69 1.36 -2.51; C -2.18 2.41 0.95; W 1.04 1.03 -3.06; W 0.72 3.15 -1.19; C -3.31 -0.99 -0.52; W -0.72 -0.58 3.43"}, "at_the_top": {"neighbours": {"C": {"count": 2, "shortest_Å": 2.28, "mean_Å": 2.45}, "W": {"count": 10, "shortest_Å": 2.82, "mean_Å": 3.2}}, "charge_e": 1.16, "volume_Å³": 12.7, "moment_μB": 2.0, "cell's_moment_μB": 2.0, "moment's_size_in_each_method_μB": {"r²SCAN": 2.0, "PBEsol": 1.4, "RPBE": 1.7}, "atoms_near": "C -0.15 -0.79 -2.13; C 1.79 0.93 1.69; C -1.87 1.89 0.95; W 2.64 0.96 -0.22; C 1.38 -2.46 0.29; W 2.02 -1.12 1.89; W -1.47 0.87 -2.50; W -1.39 -2.33 -1.50; W 1.02 2.70 -1.20; W -2.38 -1.87 1.41; W 1.27 0.54 -3.05; W -3.33 0.54 0.08; W 2.73 -1.74 -1.08; C -3.07 -1.47 -0.51; W -1.76 2.85 -0.87"}, "moving_most_across_the_top": "the guest", "at_the_end": {"neighbours": {"C": {"count": 2, "shortest_Å": 2.07, "mean_Å": 2.09}, "W": {"count": 11, "shortest_Å": 2.83, "mean_Å": 3.11}}, "charge_e": 1.11, "volume_Å³": 12.7, "moment_μB": 1.4, "cell's_moment_μB": 1.3, "moment's_size_in_each_method_μB": {"r²SCAN": 1.4, "PBEsol": 0.0, "RPBE": 0.7}}, "jump_Å": 1.71, "neighbours_left_behind": 7, "other_atoms_that_moved_over_1_Å": [], "band": [[0.0, 0.0], [0.2, 0.07], [0.6, 0.15], [1.0, -0.07], [1.3, -0.43], [1.6, -0.74], [1.7, -0.85]], "moved_with_spin": true, "rise_in_the_cell's_pressure_from_start_to_top_GPa": 0.04, "estimated_change_at_a_relaxed_volume_eV": {"barrier": 0.0}}}, {"hop": 4, "cell": 3, "between_sites_of": "W", "barrier_eV": {"r²SCAN": 0.44, "PBEsol": 0.53, "RPBE": 0.53}, "end_over_start_eV": {"r²SCAN": -0.07, "PBEsol": 0.11, "RPBE": 0.04}, "substitution_energy_eV": {"r²SCAN": -1.06, "PBEsol": -0.9, "RPBE": -0.94}, "binding_to_the_vacancy_eV": {"r²SCAN": 0.03, "PBEsol": 0.0, "RPBE": 0.03}, "activation_over_the_host's_own_atom_eV": {"r²SCAN": -0.25, "PBEsol": -0.07, "RPBE": -0.15}, "barrier_of_the_host's_own_atom_eV": {"r²SCAN": 0.66, "PBEsol": 0.6, "RPBE": 0.65}, "vacancy's_formation_energy_with_no_guest_eV": {"r²SCAN": 0.94, "PBEsol": 1.28, "RPBE": 0.91}, "log10_of_the_hop's_rate_per_s": {"100 °C": {"r²SCAN": 7.0, "PBEsol": 5.7, "RPBE": 5.7, "spread": 1.3}, "400 °C": {"r²SCAN": 9.9, "PBEsol": 9.2, "RPBE": 9.2, "spread": 0.7}}, "in_r²SCAN": {"with_no_vacancy": {"distance_from_the_site_Å": 0.0, "neighbours": {"C": {"count": 3, "shortest_Å": 2.07, "mean_Å": 2.12}, "W": {"count": 12, "shortest_Å": 2.65, "mean_Å": 2.99}}, "charge_e": 1.17, "volume_Å³": 9.4, "moment_μB": 0.0}, "at_the_start": {"neighbours": {"C": {"count": 3, "shortest_Å": 2.03, "mean_Å": 2.07}, "W": {"count": 11, "shortest_Å": 2.59, "mean_Å": 3.02}}, "charge_e": 1.25, "volume_Å³": 9.8, "moment_μB": 0.0, "atoms_near": "C 1.97 -0.44 0.22; C -1.31 -0.80 1.34; C 0.30 1.89 -1.01; W -1.09 -2.34 -0.19; W 2.30 1.68 -0.18; W -0.18 2.72 0.84; W 1.81 0.17 2.23; W 1.48 -2.42 0.62; W 0.64 0.81 -2.76; W -0.85 0.58 2.85; W -2.02 -0.60 -2.19; W 2.61 -1.17 -1.65; W -0.10 -2.06 2.63; C -3.04 0.95 -1.33; W -1.59 2.28 -2.06; C 2.67 0.80 -2.28"}, "at_the_top": {"neighbours": {"C": {"count": 4, "shortest_Å": 2.04, "mean_Å": 2.34}, "W": {"count": 9, "shortest_Å": 2.65, "mean_Å": 3.0}}, "charge_e": 1.22, "volume_Å³": 10.4, "moment_μB": 1.1, "cell's_moment_μB": 1.0, "moment's_size_in_each_method_μB": {"r²SCAN": 1.1, "PBEsol": 0.0, "RPBE": 0.6}, "atoms_near": "C -0.78 -1.13 1.51; C 0.88 1.68 -0.99; C 2.43 -0.73 0.32; C -2.30 0.65 -1.05; W 0.36 2.45 0.94; W -0.60 -2.60 -0.09; W -1.61 -0.93 -2.26; W -0.99 2.03 -1.93; W 1.19 0.50 -2.72; W -0.33 0.26 3.01; W 2.78 1.32 -0.11; W 2.30 -0.13 2.29; W 1.95 -2.67 0.69"}, "moving_most_across_the_top": "the guest", "at_the_end": {"neighbours": {"C": {"count": 2, "shortest_Å": 1.99, "mean_Å": 2.01}, "W": {"count": 9, "shortest_Å": 2.63, "mean_Å": 2.97}}, "charge_e": 1.12, "volume_Å³": 10.6, "moment_μB": 0.0}, "jump_Å": 2.15, "neighbours_left_behind": 8, "other_atoms_that_moved_over_1_Å": [], "band": [[0.0, 0.0], [0.2, 0.14], [0.6, 0.4], [1.1, 0.19], [1.4, 0.06], [1.8, -0.03], [2.1, -0.17]], "moved_with_spin": true, "rise_in_the_cell's_pressure_from_start_to_top_GPa": -0.21, "estimated_change_at_a_relaxed_volume_eV": {"barrier": -0.01}}}], "run_times": ["r²SCAN relaxations and elastic bands in our DFT code, for a hop into a vacancy, 4 runs (107 atoms): 27 to 54 s each on one H200.", "searches for lower electronic states, and single points in r²SCAN, PBEsol and RPBE, in our DFT code, 7 runs (107 to 108 atoms): 27 to 97 s each on one H200.", "a search for paths on the learned potential PET-MAD-S 1.6, 4 runs (107 atoms): 399 to 690 s each on 4 vCPUs (AMD EPYC).", "r²SCAN relaxations and elastic bands in our DFT code, for a hop into a vacancy, 4 runs (107 atoms): 49 to 112 s each on one H100.", "searches for lower electronic states, and single points in r²SCAN, PBEsol and RPBE, in our DFT code, 8 runs (107 to 108 atoms): 33 to 94 s each on one H100.", "r²SCAN relaxations in our DFT code, of a guest on the host's site, 4 runs (108 atoms): 162 to 363 s each on 8 vCPUs (AMD EPYC, AMD EPYC 9755).", "r²SCAN relaxation of an element's crystal in our DFT code, 2 runs (1 atoms): 9 to 10 s each on 8 vCPUs (AMD EPYC).", "PBEsol relaxation of an element's crystal in our DFT code, 2 runs (1 atoms): 7 to 8 s each on 8 vCPUs (AMD EPYC).", "RPBE relaxation of an element's crystal in our DFT code, 2 runs (1 atoms): 8 s each on 8 vCPUs (AMD EPYC)."]}